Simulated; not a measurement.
{"property": "XPS core-level shifts at a defect", "host": "zinc-blende GaAs", "formula": "GaAs", "space_group": "F-43m", "defect": "Te on a site of As next to a vacancy of As", "symbol": "Te_As–v_As(+2)", "charge": 2, "series": ["Core-level shifts of Te in zinc-blende GaAs", "Core-level shifts of the host's atoms around a guest on a site of As next to a vacancy of As in zinc-blende GaAs"], "method": "Every value is calculated by DFT, and not measured, in the plane-wave PAW program VASP 6.6.1. The cell has 216 sites, on a lattice from r²SCAN in our DFT code, with one mean-value k-point, a cutoff of 410 eV, a finer grid for the density than usual and the PAW files As_GW, Ga_GW and Te_GW. The Ga that gets a hole has Ga_d_GW instead, whose d shell is in the valence, both with the hole and without, but not in the relaxation or the table of atoms. The start is the lowest state of this charge in an earlier search of many sites, shapes and spins, in r²SCAN and HSE06. Its relaxation is in the meta-GGA r²SCAN, as a closed shell. That state's bonds, charges and core levels are used to choose at most three atoms, within 5.5 Å of the defect. On that structure, r²SCAN, the screened hybrid HSE06 and the GGA PBEsol give each one's binding energy as the difference of two total energies (ΔSCF), without and with a whole core hole. Its electron leaves the cell, the valence electrons relax, and the atoms and the other core electrons are held. The hole has no spin, and there is no spin–orbit coupling. Such an energy holds a constant of the PAW file, so only its shift is given, from a reference in the same supercell. Our own code aligns each cell with the perfect one by its far atoms' core levels, and takes out the potential of a charged defect's images, as Kumagai and Oba's point charges (Phys. Rev. B 89, 195205) in the crystal's calculated static permittivity. Bader charges are from critic2, with the smooth valence density summed in the whole density's basins, so they can differ from all-electron ones. The warm-ups start from neutral atoms' density, which in a charged cell draws a harmless warning from VASP's mixer (BRMIX).", "definitions": "A positive shift is to a higher binding energy. It's that between two peaks of one sample, with one Fermi level, in the limit of few defects. A defect that moves the Fermi level also moves all the peaks together, which isn't counted. A charged defect's own potential is counted, with no screening by free carriers or by a nearby defect of the other sign. The initial-state part is from the Kohn–Sham core level in the ground state, and the screening part is the rest, which is negative where the electrons screen the hole better than at the reference. The final state is the one that an SCF with a closed shell reached, and there are no satellites, widths or intensities. Few atoms lie beside a dilute defect, so a shift doesn't show that its peak could be seen. A small v is a vacancy.", "lab_check": "This method missed its lab check, whose mark was a mean miss of 25%. On 36 shifts of a host's atom with one or two known bonds changed, r²SCAN's mean miss was 0.63 eV, or 56% of the measured shifts' mean size (59% in HSE06 and 52% in PBEsol). Of the 34 that were measured at 0.3 eV or more, it gave 33 the right sign and 1 almost no shift, but it gave the smaller shift of Si–H in silicon the wrong sign. All are lines of O, C, Si, Ge or As, so no metal's line was checked, and none was measured at a lone defect in a bulk crystal. They are of the same bond at a surface, at an interface or in a film, where its strain, screening and charge differ. Our shift was too large in 13 of the 14 where our defect was charged (mostly O–H), and too small in 15 of the 22 where it was neutral. On 6 shifts between two forms of a guest, mostly in heavily doped or implanted samples, r²SCAN's mean miss was 2.55 eV (89%), with every sign right. Most of that miss is from two shifts in SiO₂ between forms of opposite charge, which it made about 2.5 times too large.", "known_error": "In our tests in r²SCAN, a cell about twice as large moved 35 shifts at 16 charged defects by a mean 0.02 eV (1.5% of their mean size) and at most 0.08, and 12 shifts at 6 neutral ones by a mean 0.04 eV (6%) and at most 0.15, at a deep defect in silicon. A cutoff of 600 eV with harder PAW files for the light elements moved 20 shifts by a mean 0.01 eV (0.7%). Like atoms' core levels in the perfect cells differ by up to 0.04 eV, and mostly by under 0.01, so a shift of under 0.1 eV means little. Searching 61 defects again, with three times the random moves, found a lower state at 7 of their 183 stable charges (4%).", "notes": ["With one k-point, atoms that should be alike beside a deep defect in silicon can differ in their places and shifts, and the most shifted of them is the one given. This host's narrow gap probably gives it the same error.", "This PAW file for As freezes the shallow 3d shell that holds the hole, which can put its shifts off, above all beside O or F. "], "lines": [{"line": "Te 3d", "atom": "Te1", "which": "the defect's own Te", "neighbours_in_r²SCAN": "4 Ga at 2.66 to 2.94 Å", "Bader_charge_in_r²SCAN_e": -0.47, "against": "the line of Te_As(+1) in the same crystal", "shift_eV": {"r²SCAN": 0.03, "HSE06": 0.03, "PBEsol": 0.04}, "agreement_between_methods": "The three methods agree that it's within 0.1 eV of zero. They span 0.01 eV.", "parts_in_r²SCAN_eV": {"initial_state": 0.11, "screening": -0.08}, "alignment_and_images_included_in_r²SCAN_eV": 0.11, "reference_sites_in_r²SCAN": [{"neighbours": "4 Ga at 2.68 Å", "Bader_charge_e": -0.49}]}, {"line": "Ga 2p", "atom": "Ga2", "which": "the Ga whose bonds the defect changes most, or one of several such, which is on or near a site of its own, 1.9 Å from the nearest part of the defect", "neighbours_in_r²SCAN": "2 As at 2.51 Å, 1 Ga at 2.83 Å and 1 Te at 2.94 Å", "Bader_charge_in_r²SCAN_e": 0.38, "against": "the line of Ga in the perfect crystal", "note": "With the hole the far atoms feel only part of the charge that they do of a hole in the perfect crystal (75% in PBEsol). So some charge may have fallen towards that hole, or another final state may lie close by, and this shift is less sure.", "shift_eV": {"r²SCAN": 0.43, "HSE06": 0.5, "PBEsol": 0.39}, "agreement_between_methods": "The three methods agree on the sign. They span 0.11 eV, or 25% of their mean size.", "parts_in_r²SCAN_eV": {"initial_state": 0.49, "screening": -0.06}, "alignment_and_images_included_in_r²SCAN_eV": 0.31, "reference_sites_in_r²SCAN": [{"neighbours": "4 As at 2.45 Å", "Bader_charge_e": 0.67}]}, {"line": "As 3d", "atom": "As12", "which": "of the As at and around the defect, the one with the largest initial-state shift, which is on or near a site of its own, 4.0 Å from the nearest part of the defect", "neighbours_in_r²SCAN": "4 Ga at 2.40 to 2.49 Å", "Bader_charge_in_r²SCAN_e": -0.65, "against": "the line of As in the perfect crystal", "shift_eV": {"r²SCAN": 0.62, "HSE06": 0.64, "PBEsol": 0.57}, "agreement_between_methods": "The three methods agree on the sign. They span 0.07 eV, or 11% of their mean size.", "parts_in_r²SCAN_eV": {"initial_state": 0.64, "screening": -0.02}, "alignment_and_images_included_in_r²SCAN_eV": 0.31, "reference_sites_in_r²SCAN": [{"neighbours": "4 Ga at 2.45 Å", "Bader_charge_e": -0.67}]}], "structure_in_r²SCAN": {"shape": "One Te lies on a 4-fold site of As, with 4 Ga at 2.66 to 2.94 Å. A 4-fold site of As is empty, 3.74 Å from the Te. Of the host's other atoms, these have drawn together: Ga–Ga from 4.01 to 2.83 Å.", "largest_force_eV_per_Å": 0.03, "triplet_above_the_closed_shell_at_this_structure_and_k_point_eV": 1.24, "references": {"Te_As(+1)": "One Te lies on a 4-fold site of As, with 4 Ga at 2.68 Å."}, "primitive_cell_Å": ["2.8340 -2.8341 0.0000", "-2.8340 0.0000 -2.8340", "2.8340 2.8341 0.0000"], "supercell_matrix": [[3, 6, 3], [3, 0, 3], [3, 0, -3]], "nearest_image_Å": 17}, "run_times": ["r²SCAN relaxation in VASP, with core levels and a triplet's single point, 2 runs (215 to 216 atoms): 887 to 1,104 s each on 16 vCPUs (AMD EPYC).", "r²SCAN relaxation of the perfect cell in VASP, with core levels (216 atoms): 655 s on 16 vCPUs (AMD EPYC).", "r²SCAN single point in VASP, and its Bader charges in critic2, 3 runs (215 to 216 atoms): 630 to 976 s each on 16 vCPUs (AMD EPYC).", "r²SCAN single points without a core hole and with each, in VASP, from a semilocal warm-up, 5 runs (215 to 216 atoms): 730 to 1,737 s each on 16 vCPUs (AMD EPYC, Intel Xeon).", "HSE06 single point without a core hole, in VASP, from a semilocal warm-up, 5 runs (215 to 216 atoms): 1,531 to 3,060 s each on 16 vCPUs (AMD EPYC, Intel Xeon).", "HSE06 single point with a core hole, in VASP, from a semilocal warm-up, 6 runs (215 to 216 atoms): 1,613 to 2,561 s each on 16 vCPUs (AMD EPYC, Intel Xeon).", "PBEsol single points without a core hole and with each, in VASP, from a semilocal warm-up, 5 runs (215 to 216 atoms): 411 to 660 s each on 16 vCPUs (AMD EPYC, Intel Xeon).", "PBEsol single point without a core hole, in VASP, from a semilocal warm-up (216 atoms): 140 s on 16 vCPUs (Intel Xeon)."]}